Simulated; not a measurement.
{"formula": "TaW7", "space_group": "P4/mmm", "property": "Raman spectrum", "method": {"name": "harmonic modes at Γ, from force constants by perturbation theory in r²SCAN", "program": "The DFT code, with our own scripts for the modes and their symmetries", "known_error": "In our tests on 8 metals, half of 23 measured Raman lines were met within 2.1%, but three were 13 to 15% off."}, "notes": ["The lines' areas aren't calculated.", "The k-points can move a metal's low modes far: in our tests a denser mesh raised one by half in one metal, and made a large imaginary one real in another.", "The values leave out spin–orbit coupling."], "caution": "Some of these results are doubtful; see the notes after them.", "structure": {"cell": {"a": 4.498, "c": 6.374}, "sites": [["Ta", "1a", 0, 0, 0], ["W", "1b", 0, 0, 0.5], ["W", "1c", 0.5, 0.5, 0], ["W", "1d", 0.5, 0.5, 0.5], ["W", "4i", 0, 0.5, 0.2524]], "relaxed_in": "r²SCAN", "starting_structure": "a calculated one from the Open Quantum Materials Database"}, "values": {"lines_allowed_by_symmetry": 4, "strongest_line_cm-1": null, "strongest_line_percent_of_area": null, "strongest_line_efficiency_1e-9_per_cm_per_sr": null, "total_efficiency_1e-9_per_cm_per_sr": null, "lines": [{"frequency_cm-1": 135, "symmetry": "Eg", "kinetic_energy_and_motion": "W 100%"}, {"frequency_cm-1": 178, "symmetry": "B1g", "kinetic_energy_and_motion": "W 100%"}, {"frequency_cm-1": 181, "symmetry": "Eg", "kinetic_energy_and_motion": "W 100%"}, {"frequency_cm-1": 202, "symmetry": "A1g", "kinetic_energy_and_motion": "W 100%"}], "optical_modes_by_where_symmetry_allows_them": {"Raman": "A1g + B1g + 2Eg", "infrared": "4A2u + 5Eu", "neither Raman nor infrared": "B2u"}}, "ground_state": {"method": "r²SCAN", "program": "dft", "energy_above_hull_meV_per_atom": 2, "magnetic_order": "none"}, "notes_on_the_results": {"notes": ["In r²SCAN the crystal has no gap, so any laser would be in resonance.", "A separate calculation of its harmonic spectrum, by frozen waves, found no imaginary mode at its own wavevectors."]}, "run_times": {"this_property": ["r²SCAN DFPT Γ-point phonons with their ground state (8 atoms, 640 k-points): 6.6 min on 16 vCPUs (AMD EPYC)."]}}